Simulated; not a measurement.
{"formula": "YAgSe2", "space_group": "P2_12_12_1", "property": "Seebeck coefficient against doping and temperature", "of": {"carriers": "electrons"}, "method": {"name": "Boltzmann equation at a constant relaxation time, on r²SCAN's bands with spin–orbit coupling", "program": "The DFT code and BoltzTraP2 26.3.1", "known_error": "In our only tests with gaps over 1 eV in r²SCAN, on three oxides and TiCoSb, whose gaps reach 2.2 eV, it fell short of all 14 measured coefficients, typically by a third. Our checks add no k-points between the lines that a note describes, so a value can occasionally be off by several times what they show, above all where many bands cross near an edge, as in a supercell."}, "notes": ["Each mass is that of one parabolic band with as many electrons and the same conductivity or Seebeck coefficient.", "The values without an axis are for grains of all orientations side by side.", "While one sign of carrier conducts, the coefficient depends on how the relaxation time changes with energy, and not on its length. The second set of values has scattering in proportion to the density of states, which in doped crystals missed measurements by more, nearly always falling short, and sometimes had the wrong sign.", "The highest power factor is sought among the dopings of 10¹⁷ to 10²¹ per cm³ that give the coefficient the carriers' own sign, and leave the Fermi level within 0.5 eV of the gap.", "Doping only moves the Fermi level in the static crystal's bands, which is crude at 10²¹ per cm³. Phonon drag and polarons are left out, and whether the crystal can be so doped or so heated isn't calculated.", "The remaining notes are on the crystal's structure and ground state.", "A real form can lie above another if it is made at high pressure or temperature. DFT can also misrank two forms, as r²SCAN puts rutile above anatase, and hcp Co above bcc.", "r²SCAN puts Cu's and Ag's filled d levels too high, so such a compound's gap is typically 0.6 to 1.1 eV too narrow, and can close."], "structure": {"cell": {"a": 4.243, "b": 6.821, "c": 13.787}, "sites": [["Ag", "4a", 0.005, 0.2051, 0.3743], ["Y", "4a", 0.2302, 0.7055, 0.3725], ["Se", "4a", 0.2305, 0.5905, 0.7262], ["Se", "4a", 0.2349, 0.991, 0.5258]], "relaxed_in": "r²SCAN", "starting_structure": "a calculated one from the Materials Project"}, "values": {"net_doping_per_cm3": [1e+18, 1e+19, 1e+20, 1e+21], "seebeck_coefficient_microvolt_per_K": {"300 K": [-573, -376, -186, -49], "600 K": [-654, -456, -261, -99], "900 K": [-706, -508, -312, -135]}, "seebeck_coefficient_with_scattering_by_density_of_states_microvolt_per_K": {"300 K": [-518, -323, -152, -10], "600 K": [-611, -414, -221, -42], "900 K": [-654, -456, -260, -76]}, "seebeck_coefficient_by_axis_microvolt_per_K": {"a": {"300 K": [-586, -388, -193, -42], "600 K": [-654, -456, -259, -86], "900 K": [-698, -500, -302, -120]}, "b": {"300 K": [-561, -364, -180, -53], "600 K": [-650, -452, -258, -92], "900 K": [-699, -501, -304, -123]}, "c": {"300 K": [-506, -309, -124, -140], "600 K": [-667, -471, -295, -216], "900 K": [-798, -601, -411, -236]}}, "conductivity_over_relaxation_time_1e18_per_ohm_m_s": {"300 K": [0.028, 0.28, 2.8, 25], "600 K": [0.027, 0.27, 2.7, 24], "900 K": [0.025, 0.25, 2.5, 23]}, "conductivity_over_relaxation_time_by_axis_1e18_per_ohm_m_s": {"a": {"300 K": [0.059, 0.59, 6.2, 56], "600 K": [0.06, 0.6, 6.0, 52], "900 K": [0.055, 0.55, 5.4, 46]}, "b": {"300 K": [0.019, 0.19, 1.8, 16], "600 K": [0.017, 0.17, 1.7, 15], "900 K": [0.015, 0.15, 1.5, 13]}, "c": {"300 K": [0.0072, 0.07, 0.53, 4.0], "600 K": [0.005, 0.049, 0.46, 6.6], "900 K": [0.0061, 0.061, 0.62, 8.6]}}, "undoped_seebeck_coefficient_microvolt_per_K": {"900 K": 99}, "undoped_seebeck_coefficient_with_scattering_by_density_of_states_microvolt_per_K": {"900 K": 644}, "undoped_seebeck_coefficient_by_axis_microvolt_per_K": {"a": {"900 K": -415}, "b": {"900 K": 478}, "c": {"900 K": 626}}, "undoped_conductivity_over_relaxation_time_1e18_per_ohm_m_s": {"900 K": 0.00039}, "undoped_conductivity_over_relaxation_time_by_axis_1e18_per_ohm_m_s": {"a": {"900 K": 0.00053}, "b": {"900 K": 0.00039}, "c": {"900 K": 0.00023}}, "undoped_carriers_of_each_sign_per_cm3": {"900 K": 6500000000000000.0}, "fermi_level_above_the_conduction_band_bottom_eV": {"300 K": [-0.1, -0.04, 0.03, 0.21], "600 K": [-0.26, -0.14, -0.01, 0.19], "900 K": [-0.45, -0.27, -0.08, 0.16]}, "conductivity_mass_in_electron_masses": {"300 K": [1.0, 0.99, 0.99, 1.1], "600 K": [1.0, 1.0, 1.0, 1.2], "900 K": [1.1, 1.1, 1.1, 1.2]}, "seebeck_mass_in_electron_masses": {"300 K": [1.9, 1.9, 1.8, 1.7], "600 K": [1.7, 1.7, 1.7, 1.8], "900 K": [1.7, 1.7, 1.7, 1.8]}, "highest_power_factor_over_relaxation_time_1e10_W_per_m_K2_s": {"300 K": 10, "600 K": 24, "900 K": 42}, "doping_at_that_power_factor_per_cm3": {"300 K": 2e+20, "600 K": 5e+20, "900 K": 9e+20}, "seebeck_coefficient_at_that_power_factor_microvolt_per_K": {"300 K": -154, "600 K": -142, "900 K": -145}, "gap_of_these_bands_eV": 1.57}, "ground_state": {"method": "r²SCAN", "program": "dft", "energy_above_hull_meV_per_atom": 10, "magnetic_order": "none"}, "notes_on_the_results": {"notes": ["The bands have a gap of 1.57 eV, against a gap of 1.57 eV without spin–orbit coupling.", "The sums count the calculated bands' states within 1.2 eV of the band edges, with BoltzTraP2's limit on the Fermi function's argument (fd._FD_XMAX) set to 60. For the second set, our script finds the mean squared velocity at each energy in bins of 0.005 meV, on up to eight randomly shifted k-meshes.", "BoltzTraP2 interpolated the bands from 630 k-points that symmetry leaves distinct, and misses further points near the edges by about 1 meV. The crystal's lattice planes lie up to 13.8 Å apart, so each k-point near a band edge was put on a line of 16 across the zone, at right angles to those planes. As a check, the sums were repeated with lines of half as many, and with a Fourier series that is smoother from one line to the next, each time with other random shifts. That changes the given tables of Seebeck coefficients and conductivities by 4% or less, with a coefficient's size taken as at least 86 μV/K and at most 500.", "The undoped values hang on the gap, and the coefficient above all on the assumption that electrons and holes have the same relaxation time. At 900 K they hold only for a perfect crystal, since a real one's defects can outnumber so few carriers. At 300 and 600 K so few carriers cross the gap that they aren't given.", "The remaining notes are on the crystal's structure and ground state.", "The crystal lies 10 meV per atom above another structure of this formula, one built by analogy with a form of YAgTe₂, in space group P-42_1m."]}, "run_times": {"this_property": ["r²SCAN+SOC single point with band energies, 3 runs (16 atoms, 24 k-points): from 69 s (bands at 30 k-points) to 5.8 min (bands at 89 k-points) on 16 vCPUs (Intel Xeon), summing to 10 min.", "r²SCAN+SOC single point with band energies, 3 runs (16 atoms, 24 k-points): from 2.2 min to 8.8 min (both of those: bands at 149 k-points) on 16 vCPUs (Intel Xeon), summing to 20 min.", "BoltzTraP2, band interpolation and Boltzmann transport, 3 runs (16 atoms, 28 bands): from 47 s (340 irreducible k-points) to 67 s (630 irreducible k-points) on 4 vCPUs (AMD EPYC), summing to 2.9 min.", "Together these used 8.1 vCPU-hours."]}}